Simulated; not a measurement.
{"formula": "TeSe3O9", "space_group": "Cc", "property": "point defect", "of": {"defect": "O vacancy", "site_is_one_of": [["O", "4a", 0.0299, 0.4193, 0.1717], ["O", "4a", 0.0587, 0.1014, 0.1817], ["O", "4a", 0.1019, 0.0631, 0.9497], ["O", "4a", 0.2004, 0.1573, 0.6852], ["O", "4a", 0.2494, 0.2951, 0.4947], ["O", "4a", 0.3125, 0.4926, 0.3046], ["O", "4a", 0.4665, 0.2447, 0.857], ["O", "4a", 0.4593, 0.1585, 0.3363], ["O", "4a", 0.451, 0.308, 0.1063]]}, "method": {"name": "r²SCAN supercell at one k-point, searched from several starting structures in PBEsol, corrected for its size, and set against HSE06's band edges", "program": "VASP 6.6.1, with our DFT code for the band edges and the permittivity, and pydefect 0.10.1 for the correction", "known_error": "Seven anion vacancies' levels were 0.6 eV from measured ones on average; formation energies were 0.5 eV off for Schottky and Frenkel pairs, nearly all in halides, and a like calculation of neutral oxygen vacancies was 0.8 eV off."}, "notes": ["The remaining notes are on the crystal's structure and ground state.", "The gap in r²SCAN is typically 20 to 30% too narrow, by our tests."], "caution": "Some of these results are doubtful; see the notes after them.", "structure": {"cell": {"a": 12.935, "b": 8.326, "c": 10.275, "beta": 135.71}, "sites": [["Te", "4a", 0, -0.0566, 0], ["Se", "4a", 0.074, 0.2531, 0.8427], ["Se", "4a", 0.1565, 0.2922, 0.2462], ["Se", "4a", 0.3238, 0.1433, 0.6599], ["O", "4a", 0.0299, 0.4193, 0.1717], ["O", "4a", 0.0587, 0.1014, 0.1817], ["O", "4a", 0.1019, 0.0631, 0.9497], ["O", "4a", 0.2004, 0.1573, 0.6852], ["O", "4a", 0.2494, 0.2951, 0.4947], ["O", "4a", 0.3125, 0.4926, 0.3046], ["O", "4a", 0.4665, 0.2447, 0.857], ["O", "4a", 0.4593, 0.1585, 0.3363], ["O", "4a", 0.451, 0.308, 0.1063]], "relaxed_in": "r²SCAN", "starting_structure": "a calculated one from the Alexandria database"}, "values": {"stable_charges": null, "transition_levels": null, "formation_energy_with_fermi_level_at_valence_band_top_eV": null, "formation_energy_with_fermi_level_in_mid_gap_eV": null}, "ground_state": {"method": "r²SCAN", "program": "our DFT code", "energy_above_hull_meV_per_atom": 96, "magnetic_order": "none"}, "notes_on_the_results": {"notes": ["Charges from +2 to −4 were calculated, in a supercell of 104 atoms whose images lie 12.3 Å apart. There, at one mean-value k-point, away from Γ, VASP relaxed 20 defect structures with PBEsol, and then, with r²SCAN, the best at each charge that the defect held. A relaxation stops, often at its first step in the second functional, once it is predicted to gain under 4 meV more in the first or 8 meV in the second, and that gain is counted. One that runs out of steps may have up to 50 meV left. The size correction (after Kumagai and Oba) uses a static permittivity of 9.0 to 16.9 by axis. Of the nine sites that O has, only three were calculated.", "The band edges are HSE06's, by our DFT code, 3.7 eV apart. Aligned by the mean electrostatic potential, HSE06's valence-band top lies 0.67 eV below r²SCAN's, and its conduction-band bottom 0.37 eV above r²SCAN's, whose gap is 2.63 eV with the supercell's settings. These values leave out spin–orbit coupling, which hardly changes the ground state's gap. Unless it is said below, a deep level stays put while those edges move, so its depth changes by that edge's shift.", "The defect's levels aren't settled, since at a charge of −1 a run didn't finish or didn't settle, and at a charge of −3 and −4 the whole cell rearranged. Started from the same rearrangement, the perfect supercell gains nothing that matters in PBEsol, so the rearrangement is the defect's own, and reaches too far for this cell.", "The study goes on without counting those runs of the defect, so none of the numbers below is settled. That leaves no calculated state at a charge of −3 and −4, though one there may be stable. It may lie far lower, so any formation energy below may be far too high, and any charge beyond those that were calculated is a guess. As the Fermi level rises through the gap, the defect's charge goes from +2 to 0, then −1, then −2. (+2/0) lies 1.20 eV above the valence-band top and 2.46 eV below the conduction-band bottom. It takes more than one electron at once (negative U), and there the charge +1 lies 0.36 eV higher. (0/−1) lies 2.75 eV above the valence-band top and 0.91 eV below the conduction-band bottom. (−1/−2) lies 2.75 eV above the valence-band top and 0.90 eV below the conduction-band bottom.", "At a charge of +2, its nearest Se (at first 1.79 Å away) moves about 0.8 Å outwards, and its nearest Te (at first 2.00 Å away) moves about 0.35 Å outwards. At a charge of 0, its nearest Se (at first 1.79 Å away) moves about 0.65 Å outwards, and its nearest Te (at first 2.00 Å away) moves about 0.1 Å inwards. At a charge of −1, with one unpaired electron and 68% of the atoms' spin on one Te and four O, its nearest Se (at first 1.79 Å away) moves about 0.7 Å outwards, and its nearest Te (at first 2.00 Å away) moves about 0.1 Å inwards. At a charge of −2, its nearest Se (at first 1.79 Å away) moves by under 0.05 Å on average, and its nearest Te (at first 2.00 Å away) moves about 0.05 Å outwards.", "Formation energy, not settled: 0.44 eV with the Fermi level in mid-gap (−1.95 eV at the valence-band top and −1.37 eV at the conduction-band bottom), with a chemical potential, counted from the element at 0 K, of −0.44 eV for O, in equilibrium with solid SeO₂ from the Materials Project, solid TeO₃ from the Materials Project and solid TeSeO₄ from the Materials Project. By these energies the crystal can't form from O₂ at 1000 K and 1 bar (−1.10 eV for O), so, of the growths that its competing phases allow, the one that needs the least of that gas is taken, whether or not it is the best. Where the energy is below zero, the defect would form until it had moved the Fermi level. These energies put the crystal 96 meV per atom above its competing phases of other formulas, so it is taken as level with them, which narrows the chemical potentials' range or fixes them.", "At a charge of +2 the defect can capture an electron from the conduction-band bottom, which frees 2.10 eV. Its luminescence isn't settled, since its levels aren't, so these numbers are only for information. The atoms then move, by 7.2 amu^½ Å in mass-weighted distance, and give 1.48 eV to phonons, so the emission peaks at 0.62 eV. Of that relaxation, 0.20 eV is the correction for the cell's size, mostly for the ions' polarisation beyond it. The motion and its forces are only those within the cell. By the forces that set off that motion, the phonons' mean energy is 31 meV, and so the Huang–Rhys factor is 47. That makes the band 0.51 eV wide at half its height in the cold, and 0.69 eV at 300 K. The two states' parabolas cross 0.07 eV up, which is the classical barrier to capture without light. Any error in HSE06's gap passes into these energies. This capture is at the level (+2/+1), 1.56 eV above the valence-band top and 2.10 eV below the conduction-band bottom. That isn't among the levels above, since the state at a charge of +1 misses being stable by 0.36 eV where it comes nearest. In that state, with one unpaired electron and 66% of the atoms' spin on one Te and three O, its nearest Se (at first 1.79 Å away) moves about 0.8 Å outwards, and its nearest Te (at first 2.00 Å away) moves about 0.1 Å outwards.", "At a charge of −1, −3 and −4 at least one starting structure didn't settle, or rearranged the whole cell, and is left out. It didn't settle on every site, so a lower one may have been missed.", "These further numbers aren't settled. States at a charge of −3 and −4 aren't counted, since the whole cell rearranged. If they are counted, then by r²SCAN's own states, at +2, +1, 0, −1, −2, −3 and −4, (0/−3) lies 1.41 eV below the conduction-band bottom, and (−3/−4) lies 0.30 eV below the conduction-band bottom.", "The remaining notes are on the crystal's structure and ground state.", "The crystal's relaxation moved far from the starting structure."]}, "run_times": {"this_property": ["Our DFT code, r²SCAN single point (26 atoms, 3×3×3 k-mesh): 25 s on 4 vCPUs (Intel Xeon 6975P-C).", "Our DFT code, HSE06 single point with band energies (26 atoms, 3×3×3 k-mesh, bands at 2 k-points): 3.3 min on 16 vCPUs (AMD EPYC).", "Our DFT code, r²SCAN single point with band energies (26 atoms, 60 k-points, bands at 4 k-points): 30 s on 4 vCPUs (AMD EPYC).", "Our DFT code, r²SCAN DFPT Γ-point phonons, permittivity and Born charges with their ground state (26 atoms, 45 k-points, further k-points of its own for the field's response): 1.8 min on 16 vCPUs (AMD EPYC).", "pydefect, finite-size charge corrections, 23 runs: 2 to 3 s each on 4 vCPUs (AMD EPYC), summing to 51 s.", "Its runs, timed or not, include those on the perfect crystal, and any on an element, but not those behind its hull of competing phases."]}}